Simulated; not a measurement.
{"formula": "ErTl3", "space_group": "Pm-3m", "property": "plasma frequency and Fermi velocity", "method": {"name": "r²SCAN", "program": "Our DFT code and BoltzTraP2 26.3.1", "known_error": "In our tests on 28 metals, its plasma frequencies missed the measured ones by 13% in the median and were mostly too high, most of all in the magnets Fe and FeSn, at 1.7 and 2.6 times the measured."}, "notes": ["BoltzTraP2 interpolated the bands from 1240 irreducible k-points. The sums over the Fermi surface are at 300 K, without spin–orbit coupling. The plasma frequency is Drude's, unscreened. All electrons are taken to have one mean free path λ, which isn't calculated. Correlations that make electrons heavier are left out.", "The remaining notes are on the crystal's structure and ground state.", "Er is calculated as trivalent, with its 4f electrons held in the core, so their moment and levels are left out. Its PAW file is pslibrary's, regenerated with an added f projector that was set by agreement with VASP.", "The ground state's values with spin–orbit coupling are our DFT code's without it, plus the changes that VASP finds in r²SCAN, since our DFT code can't add it with our PAW files that hold 4f electrons in the core."], "caution": "The crystal's structure or ground state is in some doubt; see the notes after the results.", "values": {"plasma_frequency_eV": 6.74, "rms_fermi_velocity_1e5_m_per_s": 9.88, "resistivity_times_mean_free_path_1e-16_ohm_m2": 11.5}, "structure": {"cell": {"a": 4.702}, "sites": [["Er", "1a", 0, 0, 0], ["Tl", "3c", 0, 0.5, 0.5]], "relaxed_in": "r²SCAN", "starting_structure": "a measured one from the Crystallography Open Database"}, "ground_state": {"method": "r²SCAN", "program": "our DFT code", "energy_above_hull_meV_per_atom": 0, "magnetic_order_without_4f_moments": "none"}, "notes_on_the_results": {"notes": ["The remaining notes are on the crystal's structure and ground state.", "Learned potentials relaxed some other structures of this formula and put them higher, and DFT didn't calculate them, so one may still be lower."]}, "run_times": {"this_property": ["Our DFT code, r²SCAN single point with band energies, 8 runs (4 atoms, 500 k-points): from 6 s (bands at 40 k-points) to 28 s (bands at 320 k-points) on 4 vCPUs, summing to 1.7 min.", "Our DFT code, r²SCAN single point with band energies (4 atoms, 500 k-points, bands at 1,240 k-points): 11 s on 16 vCPUs (AMD EPYC).", "BoltzTraP2, band interpolation and Boltzmann transport, 5 runs (4 atoms, 3 bands): from 7 s (40 irreducible k-points) to 31 s (1,240 irreducible k-points) on 4 vCPUs (AMD EPYC), summing to 66 s.", "Together these used 14 vCPU-minutes."]}}